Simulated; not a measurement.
{"property": "energy of a planar fault", "host": "AlP", "host_structure": "zinc-blende", "fault": "intrinsic stacking fault on (1 1 1)", "series": ["The intrinsic stacking fault on (1 1 1) in zinc-blende crystals", "Planar faults in zinc-blende AlP"], "definition": "The energy is the excess over the perfect crystal, for each unit of the fault's area.", "method": "r²SCAN, with plane waves and PAW, in a periodic cell of 28 atoms with no vacuum, and one fault in its 44 Å. The stacking defines the structure, so none was searched for. The atoms and the cell relaxed along the normal, keeping the threefold symmetry. The plane waves faded out smoothly about a cutoff of 300 eV, with Gaussian smearing of 0.01 eV, and energies are taken to zero width. It was relaxed on 7×7×1 k-points, and its energy is on 12×12×1. The DFT code's search for lower electronic states ran on each final structure, and included magnetic ones. HSE06, PBEsol and LDA repeated it as single points on r²SCAN's structures, at 300, 300 and 300 eV. The structures were scaled by 0.998 for PBEsol and 0.992 for LDA, which brings the pure host to that functional's own volume. HSE06 took the coarser mesh, and its energies add r²SCAN's change from that to the finer one. TASK gave band edges alone. There is no spin–orbit coupling, and no vibration or temperature. Neighbours are listed out to 2.89 Å, or to 1.22 times the nearest one's distance if that is more.", "known_errors": "Against measured intrinsic, I2 and single Shockley faults in 20 semiconductors, the median error was 10% (6 mJ/m²) in r²SCAN, 11% in HSE06, 18% in PBEsol and 29% in LDA. r²SCAN missed by a factor of 1.7 to 4.6 in ZnO, where it was low, and in GaN, InN, BeO, ZnS and ZnSe, where it was high. Other stackings' energies weren't checked. Cells half as long again moved 14 faults' energies by 1.2 mJ/m² (0.5%) on average, and at most by 9 (2.5%).", "fault_energy_mJ_per_m2": {"r2SCAN": 22.4, "HSE06": 18.8, "PBEsol": 11.4, "LDA": 13.4}, "agreement": "The methods agree on the sign. They span 11, or 67% of their mean size.", "beyond_DFT": {"about": "The random-phase approximation on r²SCAN's orbitals, in the DFT code, for unrelaxed and evenly spaced layers in a cell of 16 atoms, on 9×9×2 k-points, at 570 eV with screening to 300. The estimate adds its difference from r²SCAN there to r²SCAN's relaxed energy. On 19 measured faults such estimates had a median error of 16% (4 mJ/m²), against about 10% for r²SCAN.", "in_that_cell_mJ_per_m2": {"r2SCAN": 23.2, "RPA": 27.7}, "RPA_estimate_mJ_per_m2": 26.9}, "band_edges": {"about": "These are one-electron levels of the repeated cell, with no exciton. Each shift is from the perfect crystal's edge, aligned by the atoms' potentials midway between faults, and a narrowing over the gap means that the bands overlap. r²SCAN looked for the edges at the crystal's valleys and along lines of the plane's zone, and the other functionals took its best k-points, which are in the cell's first two reciprocal vectors. A share is a level's within 4 Å of a fault's middle, where 21% of the atoms lie. A level that the fault binds weakly or repels depends on the faults' spacing, and on the field that their steps of potential leave between them. A shift away from the gap comes from the repetition, and a lone fault has none. Against 12 measured falls of an exciton's energy at stacking faults, HSE06's narrowing had a median error of 23% (0.03 eV). It was within 15% for six of seven faults in 4H-SiC and 78% too large for the (4,1) fault, and 31 to 52% too small in GaN, ZnO and GaAs. Other boundaries' levels weren't checked. Cells half as long again moved five narrowings by 0.02 eV (14%) on average, and more than doubled 3C-SiC's, which is polar.", "HSE06": {"perfect_gap_eV": 2.281, "narrowing_eV": -0.012, "last_filled_level": {"shift_eV": 0.028, "share_near_a_fault": 0.54, "k_in_the_plane": [0.0, 0.0]}, "first_empty_level": {"shift_eV": 0.04, "share_near_a_fault": 0.05, "k_in_the_plane": [0.5, 0.5]}}, "r2SCAN": {"perfect_gap_eV": 1.925, "narrowing_eV": -0.015, "last_filled_level": {"shift_eV": 0.024, "share_near_a_fault": 0.51, "k_in_the_plane": [0.0, 0.0]}, "first_empty_level": {"shift_eV": 0.039, "share_near_a_fault": 0.05, "k_in_the_plane": [0.5, 0.5]}}, "TASK": {"perfect_gap_eV": 2.48, "narrowing_eV": -0.018, "last_filled_level": {"shift_eV": 0.024, "share_near_a_fault": 0.46, "k_in_the_plane": [0.0, 0.0]}, "first_empty_level": {"shift_eV": 0.042, "share_near_a_fault": 0.05, "k_in_the_plane": [0.5, 0.5]}}, "agreement_on_the_narrowing": "The methods agree on the sign. They span 0.006, or 40% of their mean size."}, "rise_in_an_electron's_potential_energy_across_the_fault_towards_the_cation_face_eV": {"r2SCAN": 0.066, "HSE06": 0.072, "PBEsol": 0.065, "LDA": 0.061}, "at_the_fault_r2SCAN": {"energy_for_each_cell_of_the_plane_meV": 18.2, "area_of_that_cell_ang2": 13.0, "on_the_coarser_mesh_mJ_per_m2": 22.6, "expansion_along_the_normal_ang": 0.019, "before_relaxing_mJ_per_m2": 23.2, "layers_by_cubic_or_hexagonal_stacking": "cccccchhcccccc", "nearest_inequivalent_atoms": [{"element": "P", "height_ang": -3.57, "stacking": "cubic", "neighbours_ang": "4 Al at 2.374", "bader_charge_e": -2.21}, {"element": "Al", "height_ang": -2.78, "stacking": "hexagonal", "neighbours_ang": "3 P at 2.374, 1 P at 2.379", "bader_charge_e": 2.21}, {"element": "P", "height_ang": -0.4, "stacking": "hexagonal", "neighbours_ang": "3 Al at 2.373, 1 Al at 2.379", "bader_charge_e": -2.21}, {"element": "Al", "height_ang": 0.4, "stacking": "hexagonal", "neighbours_ang": "3 P at 2.373, 1 P at 2.379", "bader_charge_e": 2.21}, {"element": "P", "height_ang": 2.78, "stacking": "hexagonal", "neighbours_ang": "3 Al at 2.371, 1 Al at 2.379", "bader_charge_e": -2.21}, {"element": "Al", "height_ang": 3.56, "stacking": "cubic", "neighbours_ang": "4 P at 2.371", "bader_charge_e": 2.22}]}, "perfect_crystal_r2SCAN": {"space_group": "F-43m (216)", "unstrained_cell_to_which_the_indices_refer": {"a_ang": 5.478, "b_ang": 5.478, "c_ang": 5.478, "alpha": 90.0, "beta": 90.0, "gamma": 90.0}, "bulk_modulus_at_fixed_shape_and_sites_GPa": 90, "unstrained_gap_eV": 1.92, "atoms": [{"element": "P", "neighbours_ang": "4 Al at 2.372", "bader_charge_e": -2.21}, {"element": "Al", "neighbours_ang": "4 P at 2.372", "bader_charge_e": 2.21}]}, "structure_r2SCAN": {"space_group": "P3m1 (156)", "cell_ang": [[3.874, 0.0, 0.0], [1.937, 3.355, 0.0], [0.0, 0.0, 44.299]], "atoms_ang": ["Al 0.000 0.000 -0.010", "P 0.000 0.000 2.362", "Al 3.874 2.236 3.153", "P 3.874 2.236 5.525", "Al 1.937 1.118 6.315", "P 1.937 1.118 8.688", "Al 0.000 0.000 9.478", "P 0.000 0.000 11.851", "Al 3.874 2.236 12.641", "P 3.874 2.236 15.013", "Al 1.937 1.118 15.804", "P 1.937 1.118 18.176", "Al 0.000 0.000 18.972", "P 0.000 0.000 21.351", "Al 1.937 1.118 22.145", "P 1.937 1.118 24.524", "Al 0.000 0.000 25.313", "P 0.000 0.000 27.685", "Al 3.874 2.236 28.475", "P 3.874 2.236 30.847", "Al 1.937 1.118 31.638", "P 1.937 1.118 34.010", "Al 0.000 0.000 34.800", "P 0.000 0.000 37.173", "Al 3.874 2.236 37.963", "P 3.874 2.236 40.336", "Al 1.937 1.118 41.126", "P 1.937 1.118 43.499"]}, "run_times": ["r²SCAN relaxation of the perfect crystal, in the DFT code (2 atoms): 7 s on 8 vCPUs (AMD EPYC).", "r²SCAN relaxation of a fault, with single points of it and of the perfect crystal, in the DFT code (28 atoms): 82 s on 16 vCPUs (Intel Xeon).", "HSE06 single points on r²SCAN's structures, in the DFT code (28 atoms): 130 s on 16 vCPUs (Intel Xeon 6975P-C).", "PBEsol search for the perfect crystal's volume, in the DFT code (2 atoms): 6 s on 8 vCPUs (Intel Xeon).", "PBEsol single points on r²SCAN's structures, in the DFT code (28 atoms): 38 s on 16 vCPUs (Intel Xeon 6975P-C).", "LDA search for the perfect crystal's volume, in the DFT code (2 atoms): 8 s on 8 vCPUs (Intel Xeon).", "LDA single points on r²SCAN's structures, in the DFT code (28 atoms): 87 s on 16 vCPUs (Intel Xeon Platinum 8259CL).", "TASK single points on r²SCAN's structures, in the DFT code (28 atoms): 156 s on 16 vCPUs (Intel Xeon 6975P-C).", "r²SCAN single points with the RPA's energy, on short unrelaxed cells, in the DFT code (16 atoms): 1,017 s on 32 vCPUs (AMD EPYC)."]}